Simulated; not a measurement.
{"formula": "CsGaCl4", "space_group": "Pnma", "property": "large polarons", "method": {"name": "r²SCAN+rVV10, by Fröhlich's model and Feynman's solution of it, from the band masses, the Born charges and the vibrations at Γ, with the response to a field in r²SCAN", "program": "dft", "known_error": "In our tests on six simple semiconductors and halides, the electrons' coupling lay within 20% of the value that follows from measurements in five (listed by Devreese, arXiv:cond-mat/0004497) and was half of it in CuCl (whose measured phonon we took from memory), and holes, edges of d or f bands and compounds of Pb, Bi or Po weren't tested."}, "notes": ["Masses are in electron masses, at the polar phonons' energy from each band edge, and α is the Fröhlich coupling. The model leaves out short-range forces, which can trap a carrier whatever its α.", "The remaining notes are on the crystal's structure and ground state.", "The gap of a halide in r²SCAN+rVV10 is typically 25 to 35% too narrow, by our tests."], "caution": "Some of these results are doubtful; see the notes after them.", "values": {"electron_frohlich_coupling": null, "electron_polaron_binding_meV": null, "electron_polaron_mass_m_e": null, "hole_frohlich_coupling": null, "hole_polaron_binding_meV": null, "hole_polaron_mass_m_e": null, "mean_longitudinal_polar_phonon_meV": null}, "structure": {"cell": {"a": 11.607, "b": 7.006, "c": 9.259}, "sites": [["Cs", "4c", 0.1796, 0.25, 0.1707], ["Ga", "4c", 0.0741, 0.25, 0.6927], ["Cl", "4c", 0.2262, 0.25, 0.555], ["Cl", "4c", 0.4136, 0.25, 0.9283], ["Cl", "8d", 0.0835, 0.0002, 0.8334]], "relaxed_in": "r²SCAN+rVV10", "starting_structure": "a measured one from the Crystallography Open Database"}, "ground_state": {"method": "r²SCAN+rVV10", "program": "dft", "energy_above_hull_meV_per_atom": 0, "magnetic_order": "none"}, "notes_on_the_results": {"notes": ["A polar vibration is so soft that the coupling depends on small errors in the forces. The lowest polar one lies at 13 cm⁻¹, and its kinetic energy is 72% Cl and 25% Cs. Adding (2.5 meV)² to the square of each vibration's energy changes the coupling by more than our limit of 8%.", "ε∞ is 2.58 and ε₀ is too large to be sure of, and 1/ε∞ − 1/ε₀, as a mean over directions, is 0.286. The longitudinal polar modes that screen most lie between 3 and 49 meV. One mean stands for them only roughly. Of all this, only ε∞ counts as a value.", "Electrons, at Γ: the conductivity mass is 0.59, and α uses ⟨√m⟩² = 0.60. Summed over the polar modes, α is 10.12, and with a mean phonon of 8 meV the length √(ħ/2mω) is 27.6 Å. The polaron is bound by 115 meV, and its mass is 85. The polaron's binding and mass are unsure, since so strongly coupled a carrier may well trap itself and hop, which a large polaron's model doesn't describe. None of these numbers for the electrons counts as a value, since they rest on that soft vibration.", "Holes, at Γ: their bands are flat in some direction, so they have no mass, and the model doesn't apply.", "The lowest vibration at Γ, at 13 cm⁻¹, is too near zero to tell whether the crystal would distort."]}, "run_times": {"this_property": ["r²SCAN+rVV10 finite-difference Γ-point phonons with their ground state (24 atoms, 18 k-points): 3.4 min on 16 vCPUs (Intel Xeon).", "r²SCAN DFPT permittivity and Born charges with their ground state (24 atoms, 18 k-points, further k-points of its own for the field's response): 39 s on 16 vCPUs (AMD EPYC).", "r²SCAN+rVV10 single point with band energies (24 atoms, 18 k-points, bands at 56 k-points): 12 s on 16 vCPUs (AMD EPYC).", "Together these used 68 vCPU-minutes."]}}